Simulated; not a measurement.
{"formula": "K2BrClF8", "space_group": "Immm", "property": "relaxed structure and formation energy", "method": {"name": "r²SCAN", "program": "dft", "known_error": "On oxides and halides in our tests, it missed measured formation enthalpies by 0.07 eV per atom and volumes by 1% on average. Its competing phases and elements may have used any of our builds. Put on one zero, their energies agreed within 0.13 meV per atom in nine of ten, but about one magnetic run in fifty ended in another state."}, "notes": ["A learned potential took the relaxation's first steps, and DFT finished it. No distortion of lower symmetry was looked for, except any that an order of spins or orbitals brings, so the crystal may be unstable against one.", "The hull is built from a list of measured and predicted phases of these elements, in the same method. Most of those were relaxed by a learned potential and then loosely by DFT, which in a few left the potential's cell as it was.", "A label such as F1 counts that element's sites, in the structure's order.", "The formation energy is relative to bcc K, solid Br₂, Cl₂ molecules and F₂ molecules.", "Our list of phases has no other structure of this formula, so none was compared.", "The gap of a halide in r²SCAN is typically 25 to 35% too narrow, by our tests."], "values": {"formation_energy_eV_per_atom": -1.621, "energy_above_hull_meV_per_atom": 26, "cohesive_energy_eV_per_atom": 2.57, "band_gap_eV": 3.57, "gap_is_direct": false, "least_direct_gap_eV": 3.6, "density_g_per_cm3": 3.02, "volume_Å3_per_atom": 15.84, "magnetic_order": "none", "dimensions_of_bonding": 3, "is_polar": false, "nearest_neighbours_Å": {"Cl–F": 1.82, "Br–F": 1.9, "K–F": 2.76}, "neighbours": {"K": "12 F at 2.76 to 3.26 Å [distorted KF₁₂ anticuboctahedron]", "Br": "4 F (2 at 1.90 and 2 at 1.92 Å) [BrF₄ square]", "Cl": "4 F at 1.82 Å", "F1": "1 Br at 1.90 Å and 2 K at 2.76 Å", "F2": "1 Br at 1.92 Å and 4 K (2 at 2.92 and 2 at 3.26 Å)", "F3": "1 Cl at 1.82 Å and 3 K (1 at 2.77 and 2 at 3.10 Å)"}, "shortest_distances_of_other_pairs_Å": {"K–Cl": 3.55}, "lowest_mixture_of_other_formulas": [{"formula": "KBrF6", "space_group": "R-3", "share_of_atoms": 0.667, "formation_energy_eV_per_atom": -1.566, "structure_is_by_analogy": true}, {"formula": "KClF2", "space_group": "R-3m", "share_of_atoms": 0.333, "formation_energy_eV_per_atom": -1.81, "structure_is_from": "OQMD"}], "energy_above_that_mixture_meV_per_atom": 26}, "structure": {"cell": {"a": 5.184, "b": 6.443, "c": 11.385}, "sites": [["K", "4i", 0, 0, 0.2869], ["Br", "2b", 0, 0.5, 0.5], ["Cl", "2d", 0.5, 0, 0.5], ["F", "4h", 0, 0.2052, 0.5], ["F", "4j", 0.5, 0, 0.1686], ["F", "8l", 0, 0.3025, 0.1142]], "relaxed_in": "r²SCAN", "before_relaxation": {"source": "a calculated one, made by putting other elements into a structure from the Materials Project or the Crystallography Open Database and relaxing it with the learned potential PET-OMat", "space_group": "Immm", "cell": {"a": 5.398, "b": 6.576, "c": 11.603}, "sites": [["K", "4i", 0, 0, 0.2844], ["Br", "2b", 0, 0.5, 0.5], ["Cl", "2d", 0.5, 0, 0.5], ["F", "4h", 0, 0.2069, 0.5], ["F", "4j", 0.5, 0, 0.1675], ["F", "8l", 0, 0.3049, 0.1136]]}}, "notes_on_the_results": {"notes": ["No moments survive from a start with parallel spins.", "The band gap is indirect, from Γ to the zone-boundary point k = (0, 0, 1). The least direct gap lies at the zone-boundary point k = (0, 0, 1). Here k is in the reciprocal axes of the conventional cell."]}, "run_times": {"relaxation_and_ground_state": ["The learned potential PET-MAD, first guess at the structure, which DFT may not use (12 atoms): 10 s on 4 vCPUs (Intel Xeon).", "r²SCAN single point, 2 runs (12 atoms): 11 s (48 k-points, spin-polarised) and 14 s (240 k-points) on 4 vCPUs (Intel Xeon).", "r²SCAN relaxation (12 atoms, 48 k-points, 6 steps): 13 s on 4 vCPUs (Intel Xeon).", "r²SCAN single point with band energies, 2 runs (12 atoms, 48 k-points): 13 s (bands at 16 k-points) and 14 s (bands at 54 k-points) on 4 vCPUs (Intel Xeon).", "Together these used 5.0 vCPU-minutes."]}}